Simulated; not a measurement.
{"property": "binding energies and charge levels of a defect pair", "host": "bulk 2H-WSe₂", "formula": "WSe2", "space_group": "P6_3/mmc", "defect": "P on a site of Se next to Ta on a site of W", "symbol": "P_Se–Ta_W", "method": "The defects' values and the gaps are calculated by DFT, and not measured. The main ones are the hybrid HSE06's, with r²SCAN's beside them where those were obtained. The program is the DFT code, a plane-wave PAW code, at 420 eV, with one mean-value k-point in each supercell. In every functional the cell is held at the measured lattice, and the host's sites and the distances between them are r²SCAN's. At each charge r²SCAN relaxed many starts in the small cell (sites, bonds made or broken, spins and random moves), and the best of those in the main cell. HSE06 then relaxed the best few at the charges that might be stable, with further starts where a carrier might settle on one atom. Charged cells have Kumagai and Oba's correction (Phys. Rev. B 89, 195205), by our own code, with the static permittivity. Band edges are the perfect crystal's in the same functional, a hybrid's from a coarse mesh plus r²SCAN's change to a fine one, and they aren't shifted to the measured gap. As a check of the size, r²SCAN's lowest structures were relaxed again in the large cell. There is no spin–orbit coupling, dispersion term or vibrational energy. Each run's spin is collinear and fixed. Open shells with no net spin were tried only on dangling bonds in a covalent crystal, or where some moments had turned over by themselves. Holes on separate anions were mostly tried only with parallel spins, so their net spin is undecided.", "known_error": "Against 60 measured levels of pairs, most of them in Si and none a deep one in an oxide, this method's HSE06 missed by 0.09 eV on average and by at most 0.42, so close levels or spins may be in the wrong order, and 14 of the 60 came out metastable or at or beyond a band's edge. Against 18 measured binding energies HSE06 missed by 0.21 eV on average and by at most 0.74, nearly always binding too strongly. Other functionals' values weren't checked against measurements. Levels in wide-gap oxides and nitrides are probably less sure, since they move with the share of exact exchange. The large cell moved about 95% of r²SCAN's levels and bindings by 0.09 eV or less, though it tends to move a layered host's further. Searching 61 defects again, with three times the random moves, found a lower state in HSE06 for 5 of them, by 0.2 to 0.5 eV, and at 7 of 183 stable charges.", "definitions": "The two parts are nearest neighbours of their kinds of site, and an interstitial lies beside its partner or on an atom beside it. A binding energy is the separate parts' energy less the pair's, so it's positive where they attract. At a fixed charge the parts share it in the cheapest way that their counted states allow, which may leave a hole (h⁺) or an electron (e⁻) to the crystal. At a given Fermi level each has its own stable charge, and electrons come and go at that level. A neutral defect is the lowest of its neutral state and its charged ones with their carriers given to the crystal, at the band's edge or self-trapped. Each charge has the lowest sites, shape and spin that were found for it, so a level may join states on unlike sites. Levels are thermodynamic. Stable charges, structures and unlabelled values are HSE06's. A level at or just beyond an edge is of a localised state, and may lie inside the real gap, above all where HSE06's is too narrow. Another functional's values are for the same charges, from its own valence band, and may lie outside its own gap. They're left out where no such state was obtained in it, or its lowest isn't counted. A state isn't counted if a carrier has over 30% of its weight spread on the far half of the atoms, so shallow, hydrogen-like levels are missing, and such a donor or acceptor shows as charged across the gap. Nor is one in which the host breaks down at an extreme charge, by joining its anions with more holes than the parts bring or by further atoms leaving their sites, though most that have a milder charge's shape do count, as do most pairs with v_O at +2. Such states weren't searched in full. A state's energy is its cell's less the perfect cell's, with its electrons exchanged at the valence band's top and no reservoir for its atoms. Its nearest atoms are in Å from its middle. An atom's moment is the spin in its share of the cell, which can be a neighbour's dangling bond's. A small v is a vacancy.", "notes_with_values_in_HSE06_unless_they_name_another_method": ["Some of these results are doubtful; see the notes after them."], "band_gap_eV": {"HSE06": 1.45, "r2SCAN": 1.1}, "binding_energies": {"at_fixed_charge": [{"reaction": "P_Se(0) + Ta_W(-1) + h⁺ → P_Se–Ta_W(0)", "binding_eV": {"HSE06": 0.03}}, {"reaction": "P_Se(0) + Ta_W(-1) → P_Se–Ta_W(-1)", "binding_eV": {"HSE06": -0.16, "r2SCAN": -0.19, "r2SCAN_in_the_large_cell": -0.2}}, {"reaction": "P_Se(-1) + Ta_W(-1) → P_Se–Ta_W(-2)", "binding_eV": {"HSE06": -0.65, "r2SCAN": -0.63, "r2SCAN_in_the_large_cell": -0.6}}], "by_fermi_level_in_HSE06": [{"fermi_level": "the valence band's top", "reaction": "P_Se(0) + Ta_W(-1) → P_Se–Ta_W(0) + e⁻", "binding_eV": {"HSE06": 0.03}}, {"fermi_level": "mid-gap", "reaction": "P_Se(-1) + Ta_W(-1) → P_Se–Ta_W(-2)", "binding_eV": {"HSE06": -0.65}}, {"fermi_level": "the conduction band's bottom", "reaction": "P_Se(-1) + Ta_W(-1) → P_Se–Ta_W(-2)", "binding_eV": {"HSE06": -0.65}}], "between_neutral_defects_in_HSE06": {"binding_eV": {"HSE06": 0.03}, "with_their_carriers_in_the_crystal": ["Ta_W(-1)"]}, "further_apart_in_r2SCAN": {"charge": -2, "about": "Some pairings beyond nearest neighbours, on the nearest pair's kinds of site, each relaxed once at its spin, with no search. A negative energy means that it's bound more strongly.", "pairings": [{"sites_apart_Å": 4.14, "energy_above_the_nearest_pair_eV": {"r2SCAN": -0.31}}, {"sites_apart_Å": 4.81, "energy_above_the_nearest_pair_eV": {"r2SCAN": -0.53}}, {"sites_apart_Å": 5.28, "energy_above_the_nearest_pair_eV": {"r2SCAN": -0.32}}, {"sites_apart_Å": 5.28, "energy_above_the_nearest_pair_eV": {"r2SCAN": -0.31}}, {"sites_apart_Å": 5.28, "energy_above_the_nearest_pair_eV": {"r2SCAN": -0.3}}]}}, "stable_charges_in_HSE06": [0, -1, -2], "charge_transition_levels": [{"transition": "(0/-1)", "above_valence_band_eV": {"HSE06": 0.19, "r2SCAN": 0.12, "r2SCAN_in_the_large_cell": 0.12}, "below_conduction_band_in_HSE06_eV": 1.26}, {"transition": "(-1/-2)", "above_valence_band_eV": {"HSE06": 0.64, "r2SCAN": 0.51, "r2SCAN_in_the_large_cell": 0.47}, "below_conduction_band_in_HSE06_eV": 0.81}], "parts_alone": {"P_Se": {"stable_charges_in_HSE06": [0, -1], "charge_transition_levels": [{"transition": "(0/-1)", "above_valence_band_eV": {"HSE06": 0.15, "r2SCAN": 0.07, "r2SCAN_in_the_large_cell": 0.07}, "below_conduction_band_in_HSE06_eV": 1.3}]}, "Ta_W": {"stable_charges_in_HSE06": [-1], "charge_transition_levels": []}}, "states": [{"method": "HSE06", "charge": 0, "stable_for_fermi_levels_eV": [0.0, 0.19], "net_spin_μB": 0, "structure": "One Ta lies on a 6-fold site of W, with 1 P at 2.43 Å and 5 Se at 2.55 to 2.58 Å. One P lies on a 3-fold site of Se, with 2 W at 2.37 Å and 1 Ta at 2.43 Å. Those two atoms are 2.43 Å apart.", "energy_eV": {"HSE06": 5167.997}, "of_which_Kumagai_Oba_correction_eV": 0, "nearest_atoms": ["Ta 0.00 0.97 -0.73", "P 0.00 -0.97 0.73", "W 1.61 -1.90 -0.74", "W -1.61 -1.90 -0.74", "Se -1.68 1.93 0.92", "Se 1.69 1.94 0.92", "Se -1.69 1.93 -2.41", "Se 1.69 1.94 -2.40", "Se 0.00 -0.96 -2.44", "Se 1.63 -3.79 0.91", "Se -3.27 -0.92 0.90", "Se -1.64 -3.80 0.91", "Se 3.27 -0.92 0.90", "W -1.65 3.82 -0.74", "W 1.66 3.83 -0.74", "W -3.32 0.97 -0.74", "W 3.32 0.98 -0.74"], "next_state_found": {"method": "HSE06", "higher_by_eV": {"HSE06": 0.23}, "net_spin_μB": 2, "structure": "One P lies on a 3-fold site of Se, with 2 W at 2.39 to 2.42 Å and 1 Ta at 2.47 Å. One Ta lies on a 6-fold site of W, with 1 P at 2.47 Å, 5 Se at 2.54 to 2.57 Å and 2 W at 3.23 to 3.26 Å. Those two atoms are 2.47 Å apart. Its largest moments, in μB, are 0.25 on P, 0.25 on W, 0.23 on Ta, 0.11 on W and 0.10 on W."}}, {"method": "HSE06", "charge": -1, "stable_for_fermi_levels_eV": [0.19, 0.64], "net_spin_μB": 1, "structure": "One P lies on a 3-fold site of Se, with 2 W at 2.39 Å and 1 Ta at 2.45 Å. One Ta lies on a 6-fold site of W, with 1 P at 2.45 Å, 5 Se at 2.55 to 2.57 Å and 2 W at 3.28 Å. Those two atoms are 2.45 Å apart. Its largest moments, in μB, are 0.25 on P, 0.13 on Ta, 0.10 on W and 0.10 on W.", "energy_eV": {"HSE06": 5168.182}, "of_which_Kumagai_Oba_correction_eV": 0.188, "nearest_atoms": ["P -0.84 0.48 0.75", "Ta 0.84 -0.48 -0.75", "W -0.83 2.34 -0.76", "W -2.44 -0.46 -0.76", "Se 0.84 -2.42 0.91", "Se 2.52 0.48 0.91", "Se 0.84 -2.42 -2.42", "Se 2.52 0.49 -2.42", "Se -0.83 0.48 -2.46", "Se -2.45 3.30 0.90", "Se -4.09 0.47 0.90", "Se -2.42 -2.36 0.89", "Se 0.84 3.28 0.89", "W 2.49 -3.35 -0.75", "W 4.15 -0.49 -0.75", "W -0.81 -3.36 -0.75", "W 2.51 2.38 -0.75"]}, {"method": "HSE06", "charge": -2, "stable_for_fermi_levels_eV": [0.64, 1.45], "net_spin_μB": 0, "structure": "One P lies on a 3-fold site of Se, with 2 W at 2.44 Å and 1 Ta at 2.47 Å. One Ta lies on a 6-fold site of W, with 1 P at 2.47 Å, 5 Se at 2.55 to 2.56 Å and 2 W at 3.24 Å. Those two atoms are 2.48 Å apart.", "energy_eV": {"HSE06": 5168.821}, "of_which_Kumagai_Oba_correction_eV": 0.609, "nearest_atoms": ["P -0.82 0.48 0.79", "Ta 0.82 -0.48 -0.79", "W -0.80 2.33 -0.80", "W -2.42 -0.47 -0.80", "Se 0.85 -2.40 0.88", "Se -0.82 0.47 -2.51", "Se 2.51 0.47 0.88", "Se 0.86 -2.42 -2.46", "Se 2.53 0.47 -2.46", "Se -2.42 3.28 0.87", "Se -4.05 0.46 0.87", "Se -2.41 -2.36 0.86", "Se 0.84 3.27 0.86", "W -0.79 -3.35 -0.79", "W 2.51 2.36 -0.79", "W 2.50 -3.35 -0.79", "W 4.16 -0.49 -0.79"]}], "search": {"charges_tried": [-4, -3, -2, -1, 0, 1, 2], "r2SCAN_relaxations_in_the_small_cell": 236, "r2SCAN_relaxations_in_the_main_cell": 9, "HSE06_relaxations": 4}, "host_crystal": {"lattice": "measured (Schutte et al., Journal of Solid State Chemistry, 1987, doi:10.1016/0022-4596(87)90057-0), with the atoms relaxed in r²SCAN", "primitive_cell_Å": ["3.2820 0.0000 0.0000", "-1.6410 2.8423 0.0000", "0.0000 0.0000 12.9600"], "atoms_Å": ["W 0.0000 1.8949 3.2400", "W 1.6410 0.9474 9.7200", "Se 0.0000 1.8949 8.0526", "Se 1.6410 0.9474 4.9074", "Se 1.6410 0.9474 1.5726", "Se 0.0000 1.8949 11.3874"], "static_permittivity_in_r2SCAN_xx_yy_zz": [14.7, 14.7, 6.8], "supercells": {"small": {"atoms": 72, "nearest_image_Å": 11.4}, "main": {"atoms": 120, "nearest_image_Å": 13.1, "matrix": [[0, -4, 0], [1, 0, 1], [-5, -3, 0]], "k_point": [0.23, 0.27, 0.25]}, "large": {"atoms": 240, "nearest_image_Å": 18.3}}}, "notes_on_the_results": {"notes_with_values_in_HSE06_unless_they_name_another_method": ["Ta_W(0) has a state whose carrier is too diffuse for this cell (31% of it is on the far half of the atoms), which isn't counted. As the cell gives it, it would be stable by up to 0.09 eV, so a level near that band may be missing."]}, "run_times": ["search of many r²SCAN relaxations, four at a time, in the small cell, 11 runs (72 atoms): 1,028 to 2,655 s each on 16 vCPUs (AMD EPYC).", "r²SCAN relaxation, in the main cell, 16 runs: 88 to 451 s each on 8 vCPUs (AMD EPYC).", "HSE06 band edges, in the primitive cell (6 atoms): 15 s on 32 vCPUs (AMD EPYC).", "r²SCAN band edges, in the primitive cell, 2 runs (6 atoms): 6 to 10 s each on 32 vCPUs (AMD EPYC).", "HSE06 relaxation, in the main cell, 5 runs: 8 to 20 s each on one H100.", "r²SCAN relaxation, in the large cell, 4 runs: 6 to 13 s each on one H100."]}